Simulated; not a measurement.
{"formula": "CaMg2", "space_group": "P6_3/mmc", "property": "relaxed structure and ground state", "method": {"name": "r²SCAN", "program": "ABINIT 10.8.3", "in_general": "The crystal is relaxed with density functional theory in ABINIT, a plane-wave PAW code, using r²SCAN, a meta-GGA functional, with spin. DFT starts from a learned potential's guess (PET-MAD or PET-OMat) where that lies near the starting structure, and from the starting structure too where the guess goes far. A few collinear magnetic orders are tried wherever a moment survives, and the relaxation keeps the starting symmetry unless such an order lowers it. All this is at 0 K, for perfectly ordered crystals, without zero-point energy, spin–orbit coupling, a Hubbard U or long-range dispersion forces. ABINIT's PAW files are the JTH set, which was made with PBE."}, "values": {"volume_Å3_per_atom": 28.28, "density_g_per_cm3": 1.74, "formation_energy_eV_per_atom": -0.134, "band_gap_eV": 0.0, "magnetic_order": "none"}, "structure": {"cell": {"a": 6.247, "c": 10.04}, "sites": [["Ca", "4f", "1/3", "2/3", 0.0619], ["Mg", "2a", 0, 0, 0], ["Mg", "6h", 0.8316, 0.6632, 0.25]], "relaxed_in": "r²SCAN", "starting_structure": "a measured one from the Crystallography Open Database", "before_relaxation": {"space_group": "P6_3/mmc", "cell": {"a": 6.261, "c": 10.157}, "sites": [["Ca", "4f", "1/3", "2/3", 0.0619], ["Mg", "2a", 0, 0, 0], ["Mg", "6h", 0.8313, 0.6626, 0.25]]}}, "measured": ["Measured at an unlisted temperature: a = 6.261 Å and c = 10.157 Å (Amerioun et al., Inorganic Chemistry, 2003; COD 4313238). The relaxed volume is 1.6% smaller. In the measured cell, the relaxed fractional coordinates put every atom within 0.01 Å of its measured place."], "notes_on_the_results": {"notes": ["Relaxed CaMg₂: space group P6_3/mmc, 12 atoms in the primitive cell, 28.28 Å³ per atom, 1.74 g/cm³", "Neighbours: Ca has 12 Mg (3 at 3.60, 6 at 3.65 and 3 at 3.66 Å) and 4 Ca (1 at 3.78 and 3 at 3.81 Å). Mg1 has 6 Mg at 3.10 Å and 6 Ca at 3.66 Å [icosahedron]. Mg2 has 6 Mg (2 at 3.09, 2 at 3.10 and 2 at 3.16 Å) and 6 Ca (2 at 3.60 and 4 at 3.65 Å) [icosahedron].", "Formation energy: −0.134 eV per atom, from fcc Ca (space group Fm-3m) and hcp Mg (space group P6_3/mmc).", "Magnetism: no moments survive from a start with parallel spins.", "Band gap (r²SCAN): none, so it is a metal. The density of states at the Fermi level, averaged over about 0.1 eV, is 0.50 per eV per atom."]}, "run_times": {"this_calculation": ["ABINIT, r²SCAN single point, 2 runs (12 atoms): 3.7 min (18 k-points, spin-polarised, light settings) and 5.0 min (196 k-points) on 16 vCPUs (AMD EPYC).", "The learned potential PET-OMat, finite-difference Hessian to precondition DFT's relaxation, 2 runs (12 atoms): 7 to 11 s each on 4 vCPUs.", "ABINIT, r²SCAN relaxation, 2 runs (12 atoms, 4 steps): 11 min (75 k-points) and 14 min (196 k-points) on 16 vCPUs (AMD EPYC).", "ABINIT, r²SCAN single point with band energies (12 atoms, 196 k-points, bands at 60 k-points): 6.9 min on 16 vCPUs (AMD EPYC).", "Together these used 11 vCPU-hours."]}}